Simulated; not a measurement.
{"formula": "Ba2AlSn2F11", "space_group": "P3_2", "property": "orbital make-up of the electronic states", "method": {"name": "r²SCAN, with Löwdin's projections of the states", "program": "our DFT code", "known_error": "In our tests on 61 crystals, our DFT code and VASP agreed within 0.05 eV on a centre and 1 point on a share nine times in ten, but another choice of orbitals often changes a share by 10 to 60% of itself, and typically moves a centre by 0.1 eV, or by 0.3 for an early metal's d and 0.7 for a metal's p."}, "notes": ["Our DFT code projects the states on free atoms' orbitals, made orthogonal by Löwdin's method, and our own script averages over energy, so counts and shares are approximate.", "A shell's centre is the mean energy of the middle 80% of its filled states, over all its element's atoms, and its marks are the means around their 10% and 90% points. Its count includes its share of the bonds, so a formally empty shell has one too.", "What a shell has below the lowest energy that is counted, as in the 2s bands of N, O and F, is left out, so its count can be short.", "Energies are from the valence-band top, and states are counted down to −12 eV, or −17 for Ba 5p and Sn 5s. A shell may have gaps between its marks, so its centre is a mean and needn't be a level. Weight in a distant band can pull a mark far out, and the centre too.", "The shares of the highest filled and the lowest empty state are means over any states that are degenerate with them. Those within 0.3 eV can differ, since a flatter band nearby can outweigh that state.", "The rest of the states lies in shells that aren't named, such as most elements' outer s, or in no orbital, as between the atoms. Most metals' empty p shells aren't projected on, so their neighbours' counts and shares take in part of that weight.", "The empty d shell of Ba is projected on for the shares, and not for the counts.", "The d shell of Ba is wide enough to take in part of the neighbours' states, so its weight in the filled states can be too high.", "These states are calculated without spin–orbit coupling, which would split Ba 5p and Sn 5p.", "The remaining notes are on the crystal's structure and ground state.", "The gap of a halide in r²SCAN is typically 25 to 35% too narrow, by our tests."], "structure": {"cell": {"a": 7.67, "c": 15.925}, "sites": [["Ba", "3a", 0.0129, 0.1819, 0], ["Ba", "3a", 0.4505, 0.0748, 0.8007], ["Al", "3a", 0.1267, 0.4751, 0.2079], ["Sn", "3a", 0.058, 0.3663, 0.7515], ["Sn", "3a", 0.3283, 0.2696, 0.5718], ["F", "3a", 0.0187, 0.4069, 0.3105], ["F", "3a", 0.0356, 0.7332, 0.7815], ["F", "3a", 0.0223, 0.1927, 0.5867], ["F", "3a", 0.0462, 0.1986, 0.2026], ["F", "3a", 0.1353, 0.1369, 0.7485], ["F", "3a", 0.1689, 0.6301, 0.5772], ["F", "3a", 0.1676, 0.7254, 0.214], ["F", "3a", 0.2131, 0.498, 0.1016], ["F", "3a", 0.3629, 0.2301, 0.0455], ["F", "3a", 0.4002, 0.1312, 0.196], ["F", "3a", 0.5145, 0.1335, 0.4985]], "relaxed_in": "r²SCAN", "starting_structure": "a calculated one from the Alexandria database"}, "values": {"filled_shells": {"Ba 5p": {"electrons_per_atom": 5.9, "centre_eV": -10.77, "lower_mark_eV": -11.0, "upper_mark_eV": -9.7}, "Al 3p": {"electrons_per_atom": 0.5, "centre_eV": -4.99, "lower_mark_eV": -6.0, "upper_mark_eV": -3.6}, "Sn 5s": {"electrons_per_atom": 1.7, "centre_eV": -2.98, "lower_mark_eV": -6.9, "upper_mark_eV": 0.0}, "Sn 5p": {"electrons_per_atom": 0.9, "centre_eV": -3.25, "lower_mark_eV": -5.2, "upper_mark_eV": -0.2}, "F 2p": {"electrons_per_atom": 5.7, "centre_eV": -3.65, "lower_mark_eV": -5.5, "upper_mark_eV": -2.5}}, "shares_within_0.3_eV_of_the_valence_band_top_percent": {"Sn 5s": 48, "F 2p": 34, "Sn 5p": 13, "Ba 5d": 1, "the rest": 2}, "shares_within_0.3_eV_of_the_conduction_band_bottom_percent": {"Sn 5p": 62, "F 2p": 11, "Ba 5d": 10, "Sn 5s": 1, "Al 3p": 1, "the rest": 14}, "shares_of_the_highest_filled_state_percent": {"Sn 5s": 50, "F 2p": 33, "Sn 5p": 14, "Ba 5d": 1, "the rest": 2}, "shares_of_the_lowest_empty_state_percent": {"Sn 5p": 57, "Ba 5d": 13, "F 2p": 10, "Sn 5s": 2, "Al 3p": 1, "the rest": 18}}, "ground_state": {"method": "r²SCAN", "program": "our DFT code", "energy_above_hull_meV_per_atom": 57, "magnetic_order": "none"}, "notes_on_the_results": {"notes": ["The highest energy at which Ba 5p holds most of the states is −10.57 eV, and the next band begins 3.60 eV above that.", "The remaining notes are on the crystal's structure and ground state.", "Another structure of this formula, one from the Materials Project in space group P3_2 too but with its atoms arranged differently, lies 9 meV per atom below the crystal."]}, "run_times": {"this_property": ["Our DFT code, r²SCAN single point with density of states, 2 runs (48 atoms, 48 k-points, 324-point k-mesh for the density of states): 8.2 to 8.4 min each on 16 vCPUs (Intel Xeon).", "Of these, the runs added for the analysis of the shells (methods run: r²SCAN) used 2.2 vCPU-hours.", "Of these, the runs added for the analysis of the band edges (methods run: r²SCAN) used 2.2 vCPU-hours.", "A calculation may also rest on runs that weren't added for it."]}}